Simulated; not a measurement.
{"formula": "YCoSn3", "space_group": "Cmmm", "property": "relaxed structure and formation energy", "method": {"name": "r²SCAN", "program": "dft", "known_error": "On magnetic metals in our tests, it missed measured formation enthalpies by 0.08 eV per atom and volumes by 2% on average. Its competing phases and elements may have used any of our builds. Put on one zero, their energies agreed within 0.13 meV per atom in nine of ten, but about one magnetic run in fifty ended in another state."}, "notes": ["A learned potential took the relaxation's first steps, and DFT finished it. No distortion of lower symmetry was looked for, except any that an order of spins or orbitals brings, so the crystal may be unstable against one.", "The values with spin–orbit coupling rest on a further run, with no atom moved and the spins started along c. All the others leave it out.", "The hull is built from a list of measured and predicted phases of these elements, in the same method. Most of those were relaxed by a learned potential and then loosely by DFT, which in a few left the potential's cell as it was.", "In our tests the cohesive energies of 22 transition metals missed by 0.4 eV per atom on average, and a compound carries its elements' errors in proportion.", "The states at the Fermi level are averaged over about 0.1 eV.", "A label such as Sn1 counts that element's sites, in the structure's order.", "The formation energy is relative to hcp Y (ferromagnetic in r²SCAN, unlike the real metal; the moments lower that metal by about 40 meV per Y atom), ferromagnetic fcc Co (lower in r²SCAN than its usual form) and grey Sn.", "Our list of phases has no other structure of this formula, so none was compared.", "r²SCAN puts the magnetic metals Cr, Fe and Co too low in energy beside many of their compounds, so one that has been made can seem unstable, most of all where that element is among its competing phases. In our tests, the formation energies of CoSb, Co₂P, Zr₂Co, HfCo₂, FeGe, FeSi and Cr₃Si lay about 0.1 to 0.2 eV per atom above measured ones, but those of Pt's alloys with Cr or Fe (CrPt₃, FePt, FePt₃ and Fe₃Pt) lay about as far below. r²SCAN puts grey tin, the reference for Sn, about 0.1 eV per atom too far below white tin, the metal (against the real difference in Mehl et al., arXiv:2010.07168). So a metal's formation energy can be about 0.1 eV too high for each Sn atom, as our fit to measured intermetallics also finds, with a wide scatter. That changes its energy above the hull only where elemental Sn is a competing phase."], "caution": "Some of these results are doubtful; see the notes after them.", "structure": {"cell": {"a": 4.441, "b": 23.696, "c": 4.384}, "sites": [["Y", "4i", 0, 0.1682, 0], ["Co", "4j", 0, 0.389, 0.5], ["Sn", "4i", 0, 0.4393, 0], ["Sn", "4j", 0, 0.0613, 0.5], ["Sn", "4j", 0, 0.2873, 0.5]], "relaxed_in": "r²SCAN", "before_relaxation": {"source": "a calculated one from the Alexandria database", "space_group": "Cmmm", "cell": {"a": 4.486, "b": 23.783, "c": 4.404}, "sites": [["Y", "4i", 0, 0.1688, 0], ["Co", "4j", 0, 0.389, 0.5], ["Sn", "4i", 0, 0.4392, 0], ["Sn", "4j", 0, 0.0617, 0.5], ["Sn", "4j", 0, 0.2871, 0.5]]}}, "values": {"formation_energy_eV_per_atom": -0.324, "energy_above_hull_meV_per_atom": 61, "cohesive_energy_eV_per_atom": 4.05, "band_gap_eV": 0.0, "states_at_fermi_level_per_eV_per_atom": 0.55, "unenhanced_sommerfeld_coefficient_mJ_per_K2_per_mol_of_atoms": 1.3, "density_g_per_cm3": 7.26, "volume_Å3_per_atom": 23.06, "magnetic_order": "antiferromagnetic", "kind_of_order_is_decided_in_this_method": false, "net_moment_μB_per_formula_unit": 0.0, "formation_energy_with_spin_orbit_eV_per_atom": -0.324, "band_gap_with_spin_orbit_eV": 0.0, "states_at_fermi_level_with_spin_orbit_per_eV_per_atom": 0.55, "dimensions_of_bonding": 3, "is_polar": false, "nearest_neighbours_Å": {"Co–Sn": 2.41, "Y–Sn": 3.29}, "neighbours": {"Y": "10 Sn at 3.29 to 3.57 Å and 4 Co at 3.40 Å", "Co": "5 Sn (1 at 2.41, 2 at 2.50 and 2 at 2.51 Å) and 4 Y at 3.40 Å", "Sn1": "2 Co at 2.50 Å (123° apart), 5 Sn (1 at 2.88 and 4 at 3.12 Å) and 2 Y at 3.38 Å", "Sn2": "2 Co at 2.51 Å (124° apart), 5 Sn (1 at 2.90 and 4 at 3.12 Å) and 2 Y at 3.35 Å", "Sn3": "1 Co at 2.41 Å, 2 Sn at 2.84 Å and 6 Y (4 at 3.29 and 2 at 3.57 Å)"}, "lowest_mixture_of_other_formulas": [{"formula": "Y2Sn5", "space_group": "Pmmn", "share_of_atoms": 0.7, "formation_energy_eV_per_atom": -0.549, "structure_is_by_analogy": true}, {"formula": "Co", "share_of_atoms": 0.2}, {"formula": "Sn", "share_of_atoms": 0.1}], "energy_above_that_mixture_meV_per_atom": 61}, "notes_on_the_results": {"notes": ["The magnetic order is undecided, since the lowest states are too close to rank with confidence. DFT often gives a metal weak moments that the real one lacks, so this one's may not be real."]}, "run_times": {"relaxation_and_ground_state": ["The learned potential PET-OMat, first guess at the structure, which DFT may not use (10 atoms): 7 s on 4 vCPUs (AMD EPYC).", "r²SCAN single point, 6 runs (10 atoms): from 18 s (128 k-points, light settings) to 53 s (196 k-points, spin-polarised, light settings) on 4 vCPUs (Intel Xeon), summing to 3.6 min.", "r²SCAN single point, 12 runs: from 16 s (20 atoms, 64 k-points, spin-polarised, light settings) to 83 s (20 atoms, 240 k-points, spin-polarised) on 16 vCPUs (Intel Xeon), summing to 7.5 min.", "r²SCAN relaxation (10 atoms, 243 k-points, spin-polarised, 5 steps): 30 s on 16 vCPUs (Intel Xeon).", "r²SCAN single point, 2 runs (20 atoms, spin-polarised, light settings): 1.9 min (80 k-points) and 2.5 min (98 k-points) on 16 vCPUs (Intel Xeon).", "r²SCAN single point with band energies (20 atoms, 240 k-points, bands at 93 k-points, spin-polarised): 2.3 min on 16 vCPUs (Intel Xeon).", "r²SCAN single point with density of states, 2 runs (20 atoms, 48 k-points, 384-point k-mesh for the density of states, spin-polarised): 45 to 71 s each on 16 vCPUs (Intel Xeon).", "r²SCAN+SOC single point with density of states (20 atoms, 48 k-points, 384-point k-mesh for the density of states): 2.3 min on 16 vCPUs (Intel Xeon).", "Together these used 5.3 vCPU-hours."]}}